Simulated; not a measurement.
{"formula": "Ti2Mn", "space_group": "I4/mmm", "property": "optical response and colour of a metal", "method": {"name": "r²SCAN", "program": "dft", "known_error": "In our tests on 21 metals, its reflectance near 633 nm missed the measured one by 4 percentage points in the median, but by 19 to 28 in copper, TiN and AuAl₂, and in an earlier test by 38 in VN."}, "notes": ["The spectrum is that of independent particles, without local fields or spin–orbit coupling. The free electrons' damping isn't calculated, but taken as 0.1 eV. The transitions between bands are smeared by 0.1 eV, and their lifetimes, which would smooth peaks and dips, are left out.", "A reflectance is a flat surface's at normal incidence, and the colour is that of its mirror reflection in daylight. They and ε are means over polarisations. The film is free-standing and has that mean ε, and the sunlight is AM1.5G. The sphere is far smaller than the wavelength, and a value for a range is a mean over photon energy. The dip is the lowest clear local minimum from 390 to 750 nm, and its place is only rough.", "These are the figures of the magnetic order that is given, and can change much with that order. The plasma energy and colour can be far off if the moments are false.", "The lowest plasmon is taken as the first energy at which ε₁ rises through zero with an ε₂ under 2, or under 5 if that zero is sharp. The strongest peak of energy loss can lie far higher. Over 8 eV ε₁ often grazes zero, so the plasmon can be many eV wide, and another zero could have counted. Its energy hasn't been tested against measurement."], "caution": "The crystal's structure or ground state is in some doubt; see the notes after the results.", "values": {"unscreened_plasma_energy_of_free_electrons_eV": 3.58, "least_unscreened_plasma_energy_over_polarisations_eV": 3.28, "polarisation_of_plasmon_and_onset": "across c", "lowest_plasmon_eV": 9.9, "interband_onset_eV": null, "reflectance_percent": {"450 nm": 57, "550 nm": 56, "633 nm": 54, "650 nm": 55}, "permittivity_at_633_nm": {"ε1": 9.5, "ε2": 26}, "dip_in_reflectance": {"wavelength_nm": 610, "reflectance_percent": 53}, "interband_ε2": {"0.5 eV": 12, "0.75 eV": 23, "1 eV": 30, "1.25 eV": 27, "1.5 eV": 31, "2 eV": 26, "3 eV": 25, "5 eV": 9.4}, "colour_CIELAB": {"L*": 79, "a*": -2, "b*": -1, "C*": 2}, "sunlight_absorbed_by_an_opaque_piece_percent": 44, "daylight_through_a_10_nm_film_percent": 15, "width_of_hyperbolic_range_eV": 0.0, "absorption_of_a_small_sphere_in_water_um2_per_um3": {"400 to 700 nm": 8.6, "700 to 1350 nm": 3.2}, "mean_interband_ε2_from_800_to_2500_nm": 26}, "structure": {"cell": {"a": 3.016, "c": 9.712}, "sites": [["Ti", "4e", 0, 0, 0.3549], ["Mn", "2a", 0, 0, 0]], "relaxed_in": "r²SCAN", "starting_structure": "a calculated one, made by putting other elements into a structure from the Materials Project or the Crystallography Open Database and relaxing it with the learned potential PET-OMat"}, "ground_state": {"method": "r²SCAN", "program": "dft", "energy_above_hull_meV_per_atom": 25, "magnetic_order": "ferrimagnetic"}, "notes_on_the_results": {"notes": ["The free electrons' plasma energy is 3.58 eV (3.7 across c and 3.3 along c). The plasmon is given for light polarised across c, where the crystal conducts best. That polarisation's ε₁ first rises through zero at 0.57 eV, but with an ε₂ of 17 that is too damped to count as a plasmon. The lowest zero that is sharp, or has little loss, is the plasmon at 9.90 eV.", "Up to 8 eV, the mean ε₂ of the transitions between bands has local peaks of 33 at 1.6 eV and 4.4 at 7.4 eV. For light polarised across c, the ε₂ of the transitions between bands is already over 1 at 0.3 eV, the lowest energy that is looked at, so no onset is given. A clear window, in which it stays under 1 just above the plasmon, is looked for only where the plasmon lies under 5 eV.", "At 633 nm, depending on the polarisation, it reflects 55% across c and 51% along c, a contrast of 4 points.", "The absorption of a small sphere of it in water has no strong, clear peak between 0.5 and 5 eV, but rises to 42 μm² per μm³ by 5 eV. The sphere's plasmon needs ε₁ near −3.5 and a small ε₂.", "From 2.86 eV to 3.14 eV, ε₁ is negative for one polarisation and positive for another, and that is the widest of several such stretches. But to count as hyperbolic it has to be larger in size than ε₂ in both, and no such range is 0.05 eV wide. Within that stretch it comes nearest at 2.96 eV, where ε is 2.9 + 25i across c and −3.3 + 28i along c.", "The remaining notes are on the crystal's structure and ground state.", "Another structure of this formula, one from OQMD in space group Cmcm, lies 5 meV per atom below the crystal.", "DFT often gives a metal weak moments that the real one lacks, so this one's may not be real.", "Against the structure on which the magnetic orders were first compared, the lowest one's relaxation strains the crystal by up to 1.5%."]}, "run_times": {"this_property": ["r²SCAN single point with independent-particle optics (3 atoms, 6,561 k-points, 30 empty bands, k·p interpolation between the k-points, spin-polarised): 16 min on 4 vCPUs (AMD EPYC)."]}}